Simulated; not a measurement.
{"subject": "InGaZnO₄ with Y on 25% of the Ga sites (3.1×10²¹ cm⁻³)", "series": ["Dopants on 25% of the Ga sites of InGaZnO₄ (3.1×10²¹ cm⁻³)", "Y on Ga in InGaZnO₄"], "host": {"name": "InGaZnO₄", "space_group": "R3m", "conventional_vectors_ang": {"a": [-1.655, 2.867, 0.0], "b": [3.311, 0.0, 0.0], "c": [0.0, 0.0, -25.765]}, "about": "Its lattice was relaxed beforehand in our DFT code, with r²SCAN. It's a crystal with its Ga and Zn in separate layers. Real IGZO has those mixed, and in transistors is mostly amorphous.", "conduction_edge_at": "Γ", "valence_edge_at": "0.33 of the way from Γ to Z"}, "cell": {"about": "One neutral dopant in a periodic cell with the undoped lattice, so the dopants form an ordered array, all of them substitutional, with no pairs, clusters or compensating defects. It doesn't show whether so much can be dissolved, or how much of it would be active in a real sample. In particular, one neutral dopant can't form a negative DX centre by taking another's electron.", "formula": "Zn4In4Ga3O16Y", "nearest_dopants_apart_ang": 6.6, "vectors_ang": [[-3.311, 5.734, 0.0], [6.621, 0.0, 0.0], [0.0, -3.823, -8.588]]}, "structure": {"method": "r²SCAN in VASP 6.6.1 (our patched build), on a k-mesh of 4×4×4, shifted off Γ, with our own optimiser. PBEsol first relaxed 6 starts with no symmetry in a cell of 63 atoms: the dopant on its site, with its neighbours moved out or in, with a bond broken in either of two ways, and shaken. r²SCAN then relaxed the lowest few there, each with the symmetry that it nearly had, and the best once more with no symmetry and a bond stretched. The lowest, and up to three others that might be lower at this concentration, were then relaxed in this cell. A form with less symmetry is taken only if it's lower by about 0.03 eV. In r²SCAN, a dopant whose valence differs from the replaced atom's began with a moment, and unless one is given lost it, or was lower without it. A hybrid's own relaxation, which wasn't run, might trap a carrier that this leaves free.", "site": "Ga site, beside 5 O", "point_group": "3m", "keeps_the_site's_symmetry": true, "dopant's_move_ang": 0.08, "bonds_ang": ["O 2.077", "O 2.077", "O 2.077", "O 2.162", "O 2.182"], "the_replaced_atom's_bonds_ang": ["O 1.911", "O 1.911", "O 1.911", "O 1.954", "O 1.971"], "atoms_near_the_dopant_ang": ["Y 0.000 0.000 0.000", "O -1.798 1.038 0.056", "O 1.798 1.038 0.056", "O 0.000 -2.076 0.056", "O 0.000 0.000 2.162", "O 0.000 0.000 -2.182", "Zn -1.698 0.980 -2.504", "Zn 1.698 0.981 -2.504", "Zn 0.000 -1.961 -2.504"]}, "lattice_strain": {"method": "r²SCAN in VASP 6.6.1 (our patched build): the doped cell's stress, less the undoped cell's and corrected for the plane waves' cutoff and the forces left on its atoms, over the host's stiffness. This is the strain that would free the cell, to first order, averaged over the dopant's orientations. It includes the free carriers' own effect. The bands below are at the undoped lattice, and the gap's further change is the undoped host's under this strain, in r²SCAN.", "known_error": "Against measured lattices, for 17 dopants in Si, Ge, diamond, GaAs, GaSb and two oxides, the median error in the strain over the dopants' density was 0.25 Å³, or 9%, with every sign right, which passed our check. In those oxides, Nb's in SrTiO₃ was 1% too large, and Sn's in In₂O₃ 37% too small. It has no layered host.", "mean_linear_strain_percent": 1.413, "by_axis_percent": {"across c": 1.575, "along c": 1.09}, "linear_strain_over_the_dopants'_density_ang3": 4.61, "gap's_further_change_eV": -0.155}, "bands": {"method": "Each method is a self-consistent run in VASP 6.6.1 (our patched build) on the structure above, with a Gaussian smearing of 0.08 eV and no spin–orbit coupling. Our own script unfolds its orbitals by projecting them on the host's Bloch states. A doped cell's band edge is where most of the weight of the host's edge state has gone, so the dopant's own states may lie in the gap beyond it. Where the dopant splits degenerate states, an edge or valley is the mean of those that fold onto one k-point of the cell. Changes are from the same cell with no dopant, and an edge's own shift is against the mean potential at the cores of the host's atoms beyond the dopant's neighbours. A share on an atom is that of the weight within all the atoms' spheres. Carriers count as free where over half of their orbital (or 35%, if that gives a whole number of them) lies on the host's few states nearest the edge, or nearly all on its nearest dozen, and the edge itself holds some. Two filled orbitals that share one such state evenly count as one. The plane waves reach 430 eV, with the PAW files Ga_d_GW, In_d_GW, O_GW, Y_sv and Zn_GW. The array folds host states near the conduction edge onto each other, and the dopant's self-consistent potential mixes them. The scattering potential is the root-mean-square matrix element between those that first become nearly level, about 2.69 eV from the edge and 1.12 Å⁻¹ apart, times the cell's volume. Where a second band is nearly level at the same wavevector, the mean includes the element with it too, which may be zero by symmetry. In the Born approximation the rate of scattering between them goes as its square. It isn't a mobility, and says nothing of scattering between other states. It's left out where the dopant mixes them strongly with further levels.", "known_error": "For 11 isovalent dopants in tetrahedral hosts and In₂O₃, HSE06's change of gap, with the lattice free, always had the measured sign, and a median error of 0.02 eV, or 18% (15 to 34% in the meta-GGAs). It missed our check on the differences between one host's dopants. In our tests on F in ZnO and Al in Si, a cutoff of 620 eV with finer grids moved the meta-GGAs' change of gap, Fermi level and mass by at most 1%. For Al in 54 atoms of Si, a finer k-mesh moved HSE06's by 3%, 1% and under 1%. The array's shape matters. For 147 dopants in two shapes of cell, scaled to one concentration, r²SCAN's change of gap differed by a median of 0.012 eV (28% of it), and for one in ten by over 0.04 eV, or more than its own size. ", "HSE06, a screened hybrid": {"k_mesh": "3×3×3, through Γ", "spin": "It was run without spin.", "outcome": "It gives no free carriers.", "undoped_gap_eV": 2.996, "gap_change_eV": 0.165, "conduction_edge": {"shift_eV": 0.188, "weight_kept_percent": 89, "on_the_dopant_percent": 2.8}, "valence_edge": {"shift_eV": 0.023, "weight_kept_percent": 93, "on_the_dopant_percent": 0.7}, "gap_between_the_cell's_filled_and_empty_bands_at_the_k_points_run_eV": 3.16, "conduction_band_at_the_level_that_one_electron_for_each_dopant_would_reach": {"slope_over_the_undoped_band's": 1.05, "at_each_pair_of_k_points": [1.04, 1.05], "with_only_the_seven_nearest_put_down_to_the_array": 1.03, "with_the_array's_own_slowing": 0.94, "weight_kept_percent": 86, "on_the_dopant_percent": 3.0, "mostly_in_its_shell": "s", "on_the_replaced_atom_when_undoped_percent": 4.3}, "scattering_potential_for_electrons_eV_ang3": 80.0}, "r²SCAN, a meta-GGA": {"k_mesh": "6×6×6, shifted off Γ", "spin": "It was run without spin.", "outcome": "It gives no free carriers.", "undoped_gap_eV": 1.748, "gap_change_eV": 0.182, "conduction_edge": {"shift_eV": 0.198, "weight_kept_percent": 88, "on_the_dopant_percent": 2.8}, "valence_edge": {"shift_eV": 0.017, "weight_kept_percent": 94, "on_the_dopant_percent": 0.7}, "gap_between_the_cell's_filled_and_empty_bands_at_the_k_points_run_eV": 1.93, "conduction_band_at_the_level_that_one_electron_for_each_dopant_would_reach": {"slope_over_the_undoped_band's": 1.05, "at_each_pair_of_k_points": [1.05, 1.05], "with_only_the_seven_nearest_put_down_to_the_array": 1.03, "with_the_array's_own_slowing": 0.93, "weight_kept_percent": 85, "on_the_dopant_percent": 2.9, "mostly_in_its_shell": "s", "on_the_replaced_atom_when_undoped_percent": 4.3}, "scattering_potential_for_electrons_eV_ang3": 80.0}, "TASK, a meta-GGA made for band gaps": {"k_mesh": "6×6×6, shifted off Γ", "spin": "It was run without spin.", "outcome": "It gives no free carriers.", "undoped_gap_eV": 2.669, "gap_change_eV": 0.2, "conduction_edge": {"shift_eV": 0.212, "weight_kept_percent": 89, "on_the_dopant_percent": 2.6}, "valence_edge": {"shift_eV": 0.012, "weight_kept_percent": 94, "on_the_dopant_percent": 0.6}, "gap_between_the_cell's_filled_and_empty_bands_at_the_k_points_run_eV": 2.868, "conduction_band_at_the_level_that_one_electron_for_each_dopant_would_reach": {"slope_over_the_undoped_band's": 1.06, "at_each_pair_of_k_points": [1.06, 1.06], "with_only_the_seven_nearest_put_down_to_the_array": 1.04, "with_the_array's_own_slowing": 0.94, "weight_kept_percent": 86, "on_the_dopant_percent": 2.5, "mostly_in_its_shell": "s", "on_the_replaced_atom_when_undoped_percent": 4.8}, "scattering_potential_for_electrons_eV_ang3": 77.0}, "LAK, a meta-GGA made for gaps and bonding": {"k_mesh": "6×6×6, shifted off Γ", "spin": "It was run without spin.", "outcome": "It gives no free carriers.", "undoped_gap_eV": 1.981, "gap_change_eV": 0.182, "conduction_edge": {"shift_eV": 0.197, "weight_kept_percent": 88, "on_the_dopant_percent": 3.1}, "valence_edge": {"shift_eV": 0.014, "weight_kept_percent": 94, "on_the_dopant_percent": 0.6}, "gap_between_the_cell's_filled_and_empty_bands_at_the_k_points_run_eV": 2.163, "conduction_band_at_the_level_that_one_electron_for_each_dopant_would_reach": {"slope_over_the_undoped_band's": 1.04, "at_each_pair_of_k_points": [1.04, 1.04], "with_only_the_seven_nearest_put_down_to_the_array": 1.03, "with_the_array's_own_slowing": 0.93, "weight_kept_percent": 85, "on_the_dopant_percent": 3.4, "mostly_in_its_shell": "s", "on_the_replaced_atom_when_undoped_percent": 4.5}, "scattering_potential_for_electrons_eV_ang3": 81.0}, "agreement": "The methods agree on the number of free carriers. At the undoped lattice the gap widens in HSE06, r²SCAN, TASK and LAK."}, "run_times": ["PBEsol relaxation of a doped cell in VASP, 6 runs (63 atoms): 246 to 683 s each on 8 vCPUs (AMD EPYC, Intel Xeon).", "r²SCAN relaxation of a doped cell in VASP, 2 runs (63 atoms): 1,982 to 4,308 s each on 32 vCPUs (AMD EPYC).", "r²SCAN relaxation of a doped cell in VASP (28 atoms): 1,454 s on 8 vCPUs (AMD EPYC).", "r²SCAN stress of the doped cell in VASP (28 atoms): 758 s on 16 vCPUs (AMD EPYC).", "r²SCAN stress of the undoped cell in VASP (28 atoms): 1,023 s on 16 vCPUs (AMD EPYC).", "r²SCAN bands of the doped cell in VASP (28 atoms): 679 s on 16 vCPUs (AMD EPYC).", "r²SCAN bands of the undoped cell in VASP (28 atoms): 681 s on 16 vCPUs (AMD EPYC).", "TASK bands of the doped cell in VASP (28 atoms): 968 s on 16 vCPUs (AMD EPYC).", "TASK bands of the undoped cell in VASP (28 atoms): 800 s on 16 vCPUs (Intel Xeon).", "LAK bands of the doped cell in VASP (28 atoms): 500 s on 16 vCPUs (Intel Xeon).", "LAK bands of the undoped cell in VASP (28 atoms): 643 s on 16 vCPUs (AMD EPYC).", "HSE06 bands of the doped cell in VASP (28 atoms): 3,263 s on 32 vCPUs (AMD EPYC).", "HSE06 bands of the undoped cell in VASP (28 atoms): 2,366 s on 32 vCPUs (AMD EPYC)."]}